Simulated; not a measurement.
{"formula": "Ca3Ir2Ga2", "space_group": "Pbcm", "property": "Bader charges", "method": {"name": "r²SCAN, with Bader's analysis of the density", "program": "our DFT code", "known_error": "In our tests on over 100 crystals, our DFT code's and VASP's mean charges of an element differed by 0.01 e in the median, and by about 0.3 e at most, in perchlorates, where our DFT code's match a calculation with all the electrons."}, "notes": ["Sites are numbered by element in the order of the structure's list, and are given only where an element's atoms differ by 0.05 e or more.", "A Bader charge is not an oxidation state: in a salt it's usually smaller, and in an alloy it also counts how the atoms share the space.", "Our own script averages the atoms' charges, and gives any maximum of the density on a bond between two like atoms of a non-metal or metalloid to those atoms.", "Electrons between the atoms, as in an electride, count as an atom's unless the density has a maximum there.", "The values leave out spin–orbit coupling."], "values": {"mean_charges_e": {"Ca": 1.35, "Ir": -1.73, "Ga": -0.29}, "charges_of_unlike_sites_e": {"Ga1": 0.15, "Ga2": -0.73}, "mean_basin_volumes_Å3": {"Ca": 14.6, "Ir": 31.4, "Ga": 23.8}}, "structure": {"cell": {"a": 5.756, "b": 7.775, "c": 13.787}, "sites": [["Ca", "4d", 0.1279, 0.2413, 0.25], ["Ca", "8e", 0.3591, 0.6068, 0.5963], ["Ir", "8e", 0.1436, 0.5262, 0.0926], ["Ga", "4c", 0.0959, 0.25, 0], ["Ga", "4d", 0.3364, 0.5856, 0.25]], "relaxed_in": "r²SCAN", "starting_structure": "a calculated one from the Alexandria database"}, "ground_state": {"method": "r²SCAN", "program": "our DFT code", "energy_above_hull_meV_per_atom": 0, "magnetic_order": "none"}, "run_times": {"this_property": ["Our DFT code, r²SCAN single point with Bader charges (28 atoms, 150 k-points): 47 s on 16 vCPUs (Intel Xeon)."]}}